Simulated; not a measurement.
{"formula": "TiRuCl6", "space_group": "P31m", "property": "Bader charges", "method": {"name": "r²SCAN+U+rVV10 (U = 1.4 eV on Ti), with Bader's analysis of the density", "program": "our DFT code", "known_error": "In our tests on over 100 crystals, our DFT code's and VASP's mean charges of an element differed by 0.01 e in the median, and by about 0.3 e at most, in perchlorates, where our DFT code's match a calculation with all the electrons."}, "notes": ["A Bader charge is not an oxidation state: in a salt it's usually smaller, and in an alloy it also counts how the atoms share the space.", "Our own script averages the atoms' charges, and gives any maximum of the density on a bond between two like atoms of a non-metal or metalloid to those atoms.", "The remaining notes are on the crystal's structure and ground state.", "In our tests on five chlorides and bromides, the gap in r²SCAN with a U was up to 1.5 eV too narrow."], "structure": {"cell": {"a": 6.127, "c": 5.709}, "sites": [["Ti", "1a", 0, 0, 0], ["Ru", "1a", 0, 0, 0.4616], ["Cl", "3c", 0.3005, 0, 0.7244], ["Cl", "3c", 0.6814, 0, 0.2237]], "relaxed_in": "r²SCAN+U+rVV10 (U = 1.4 eV on Ti)", "starting_structure": "a guess, made by putting other elements into another crystal's structure, and relaxing or resizing it with learned potentials"}, "values": {"mean_charges_e": {"Ti": 2.02, "Ru": 0.96, "Cl": -0.5}, "mean_basin_volumes_Å3": {"Ti": 8.3, "Ru": 13.6, "Cl": 27.3}}, "ground_state": {"method": "r²SCAN+U+rVV10", "program": "our DFT code", "energy_above_hull_meV_per_atom": 0, "magnetic_order": "none"}, "run_times": {"this_property": ["Our DFT code, r²SCAN+U+rVV10 single point with Bader charges (8 atoms, 252 k-points): 46 s on 4 vCPUs (Intel Xeon)."]}}